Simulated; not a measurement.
{"material": "amorphous SiO₂/largely crystalline HfO₂ with an oxide layer of 50% Ga and 50% Yb", "family": "dipole layers between amorphous silica and largely crystalline hafnia", "design": {"dopant": "Ga", "codopant": "Yb", "share": 50}, "added_cations_1e14_per_cm2": {"Ga": 3.63, "Yb": 3.63}, "method": "Learned potentials made this structure. NEP89 quenched the two films, and PET-MAD relaxed them, and then, with every mass set to 25 u, melted the middle of the stack at 5000 K, held it at 3200 K for 4.5 ps, cooled it to 1400 K in 9 ps and then to 100 K, and relaxed it. r²SCAN in VASP at 420 eV (PAW, Γ point, dipole correction) then relaxed it for up to 12 steps, towards 0.12 eV/Å. Atoms tagged 0 stayed where the potentials put them, and those tagged 2 moved as one body. A threshold shift is the vacuum step of a blank, which is the same stack with a layer of HfO₂, less this stack's. The learned potential is poor for open 4f shells, so it melted Lu in place of Yb, and only the DFT relaxation tells the two apart. There Yb is trivalent, with its 4f electrons held in the core, so their levels are left out of the gap. Our DFT code has no PAW file of Eu, Gd or Yb with 4f in the core, so VASP calculated these cells. The undoped ones are our DFT code's.", "check_against_measurements": "This method missed its check: for six elements, differences between mean shifts were 0.32 V off, where 0.25 was allowed and predicting no change gives 0.44. That supports a large change's direction, and not its size. The other quantities are unchecked. No measured shift was compared for Ga. No measured shift was compared for Yb.", "limits": "There is no silicon channel, gate metal or fixed charge, and the layer was put at the interface by hand. The potentials have no explicit long-range electrostatics. PET-MAD's energies favour large dipoles more than r²SCAN's do, so it probably exaggerates differences between layers. The slab's free faces can set its gap. The melt's height is fixed by an assumed volume for each oxide, which the added thickness mostly repeats.", "note": "This is one small glass. Its step scatters from glass to glass by 0.6 to 1.2 V, depending on the layer, so only the mean of many is a prediction. A state's shares are of its weight inside VASP's PAW spheres, and another division would give other shares.", "zero_of_the_shifts": "The blank only adds HfO₂ to HfO₂, which should shift nothing, yet its vacuum step lies 0.26 ± 0.05 V from that of the stack with no layer, for an unknown cause. So the zero of these shifts is unsure by about that much, and those from the blank were mostly more negative than the measured ones.", "threshold_shift_of_all_cells_V": {"mean": 0.029, "standard_error": 0.077, "cells": 128, "mean_from_the_stack_with_no_layer": 0.294}, "r2SCAN": {"vacuum_step_hafnia_less_silica_eV": -1.501, "slab_gap_eV": 3.975, "highest_filled_state_shares": {"Si": 0.0, "O": 0.88, "Hf": 0.11, "Ga": 0.0, "Yb": 0.01}, "lowest_empty_state_shares": {"Si": 0.06, "O": 0.37, "Hf": 0.03, "Ga": 0.44, "Yb": 0.1}, "threshold_shift_V": 0.88, "largest_force_left_eV_per_angstrom": 0.258, "dopants": {"Ga": {"effective_coordination_number": 3.61, "oxygen_bond_angstrom": 1.844, "share_of_its_oxygens_on_Si": 0.73, "share_of_its_oxygens_on_Hf": 0.27}, "Yb": {"effective_coordination_number": 5.58, "oxygen_bond_angstrom": 2.2, "share_of_its_oxygens_on_Si": 0.38, "share_of_its_oxygens_on_Hf": 0.71}}, "Si_O_Si_bridges": 39, "oxygens_on_one_Si": 18, "O_O_bonds": 0}, "structure_from_the_learned_potentials": {"cell_angstrom": [10.5, 10.5, 29.0], "elements": "Si O O Si Si O O O O Si O O O Si O Si O Si O O O O Si O Si Si Si Si O O Si O O O Si Si Si Si O O O O Si O O O Si O O O O O O O O Si O O O O O O O O O Si O Si O Si O Si O O O Hf O O Hf O Hf Hf Hf O O Hf Hf O Hf O O O Hf O Hf O O O O O Hf Hf O O Hf O Hf O O O O O O Hf Hf O O Hf O O O O O Hf O Hf O O O Hf O Hf O O O Hf Hf O O Hf O O O O O O O Ga Yb O O O O Yb Ga Yb Ga O O O Ga O O Yb", "tags": "01111010111010101101110001110011001101001000010100111111110111100010000121221121212121122221121111212221221111211112212212112222221221121211212111111111111111111111", "positions_angstrom": [[6.169, 8.598, 8.48], [0.594, 0.208, 11.971], [9.843, 3.184, 9.65], [9.442, 0.201, 11.647], [10.126, 6.054, 15.15], [3.147, 6.063, 6.721], [1.892, 7.588, 11.263], [7.966, 6.501, 5.977], [5.559, 8.151, 9.9], [9.624, 8.464, 13.664], [9.257, 6.878, 13.975], [3.481, 0.656, 8.14], [6.337, 4.409, 13.248], [1.668, 5.991, 7.411], [9.218, 9.267, 15.047], [1.436, 3.488, 6.111], [4.793, 7.874, 14.892], [3.466, 2.176, 13.554], [7.749, 8.847, 8.671], [1.937, 1.612, 18.13], [5.03, 1.383, 10.137], [3.609, 5.952, 18.394], [9.06, 3.06, 6.457], [9.16, 4.525, 7.102], [2.323, 1.757, 8.328], [10.177, 4.043, 11.012], [5.242, 5.028, 12.191], [0.93, 6.944, 10.186], [2.502, 4.258, 5.098], [5.231, 5.897, 5.32], [8.801, 7.836, 9.407], [8.75, 4.26, 11.751], [0.892, 1.212, 8.85], [1.892, 6.64, 8.89], [6.401, 7.357, 11.044], [2.089, 4.448, 14.937], [6.396, 6.218, 6.464], [5.295, 1.78, 15.724], [6.425, 4.864, 7.402], [9.197, 1.808, 7.49], [0.726, 8.621, 13.73], [5.918, 7.503, 7.32], [6.14, 3.351, 6.825], [2.119, 2.193, 6.776], [5.834, 2.175, 7.894], [2.915, 2.781, 9.481], [3.899, 4.96, 5.748], [6.05, 8.004, 12.493], [10.445, 3.09, 5.517], [4.702, 3.563, 6.076], [4.31, 6.155, 12.956], [3.249, 1.757, 11.997], [0.266, 5.518, 10.632], [0.68, 3.176, 11.942], [5.968, 5.814, 10.993], [3.947, 2.471, 10.707], [4.544, 3.81, 11.371], [9.203, 0.613, 10.071], [7.493, 2.953, 5.942], [4.945, 1.947, 14.113], [7.974, 7.335, 10.702], [10.3, 8.155, 9.952], [2.984, 3.728, 13.788], [9.209, 6.753, 8.308], [0.376, 6.528, 6.49], [5.028, 0.92, 8.559], [3.585, 8.929, 12.856], [9.854, 1.72, 8.973], [5.696, 10.062, 8.059], [9.309, 6.097, 6.86], [1.32, 4.409, 7.471], [4.617, 7.774, 13.275], [7.338, 10.181, 22.084], [9.922, 8.455, 17.893], [2.084, 2.446, 23.849], [5.588, 3.817, 22.374], [0.583, 7.058, 15.945], [9.742, 0.714, 16.905], [3.84, 6.401, 23.477], [2.15, 8.367, 19.916], [2.088, 3.816, 22.376], [8.915, 10.265, 18.547], [9.087, 9.068, 22.377], [9.097, 1.217, 20.006], [5.591, 5.256, 23.9], [7.519, 2.508, 19.77], [0.089, 7.664, 19.592], [7.336, 7.656, 21.893], [0.34, 6.402, 23.477], [0.335, 7.654, 21.892], [9.088, 7.697, 23.85], [5.525, 8.739, 20.271], [2.391, 10.131, 18.653], [5.59, 0.006, 23.9], [4.112, 6.954, 16.483], [5.675, 3.277, 16.297], [0.642, 4.986, 14.426], [2.912, 5.586, 15.741], [2.085, 7.696, 23.852], [8.004, 2.949, 14.628], [2.087, 9.066, 22.378], [7.34, 6.402, 23.476], [3.833, 7.654, 21.893], [7.118, 0.999, 18.534], [0.338, 1.153, 23.474], [0.338, 10.18, 22.086], [0.526, 1.871, 19.813], [5.806, 6.224, 19.601], [3.919, 3.373, 18.251], [4.017, 8.507, 17.904], [0.334, 2.404, 21.89], [9.059, 5.323, 16.202], [4.118, 0.987, 16.478], [9.343, 4.827, 18.423], [7.265, 7.688, 19.758], [9.088, 0.006, 23.9], [3.831, 2.404, 21.891], [5.443, 4.599, 18.301], [0.34, 4.932, 22.087], [2.089, 0.005, 23.901], [4.271, 0.4, 19.118], [5.585, 2.447, 23.846], [6.543, 0.719, 15.847], [4.057, 7.445, 19.745], [2.091, 5.254, 23.902], [3.838, 1.153, 23.475], [9.085, 2.447, 23.846], [3.838, 4.931, 22.087], [5.586, 7.697, 23.848], [9.088, 3.818, 22.374], [9.058, 3.787, 20.258], [7.339, 1.154, 23.473], [3.837, 10.18, 22.087], [2.205, 0.842, 20.455], [2.055, 3.49, 20.198], [5.587, 9.068, 22.376], [3.69, 2.16, 19.838], [7.333, 2.406, 21.89], [5.594, 3.311, 20.165], [1.278, 1.341, 16.16], [9.089, 5.256, 23.9], [0.42, 10.305, 19.178], [7.339, 4.933, 22.084], [1.656, 9.851, 16.64], [8.962, 8.888, 20.276], [0.067, 3.288, 18.253], [5.768, 5.917, 16.722], [0.814, 1.751, 13.027], [7.021, 4.629, 15.372], [7.43, 4.0, 18.237], [10.468, 1.698, 14.644], [0.64, 5.926, 18.731], [1.818, 3.348, 16.106], [8.539, 0.908, 15.082], [7.943, 3.141, 12.843], [5.629, 10.22, 17.641], [0.167, 8.793, 16.248], [8.832, 6.435, 19.565], [2.307, 1.252, 14.218], [7.294, 8.88, 18.158], [1.853, 8.971, 12.387], [8.999, 9.252, 12.352], [8.646, 1.301, 12.586], [2.021, 4.335, 18.101]]}, "structure_after_r2SCAN": {"cell_angstrom": [10.5, 10.5, 29.0], "elements": "Si O O Si Si O O O O Si O O O Si O Si O Si O O O O Si O Si Si Si Si O O Si O O O Si Si Si Si O O O O Si O O O Si O O O O O O O O Si O O O O O O O O O Si O Si O Si O Si O O O Hf O O Hf O Hf Hf Hf O O Hf Hf O Hf O O O Hf O Hf O O O O O Hf Hf O O Hf O Hf O O O O O O Hf Hf O O Hf O O O O O Hf O Hf O O O Hf O Hf O O O Hf Hf O O Hf O O O O O O O Ga Yb O O O O Yb Ga Yb Ga O O O Ga O O Yb", "tags": "01111010111010101101110001110011001101001000010100111111110111100010000121221121212121122221121111212221221111211112212212112222221221121211212111111111111111111111", "positions_angstrom": [[6.169, 8.598, 8.48], [0.526, 0.291, 11.937], [9.835, 3.195, 9.626], [9.377, 0.268, 11.623], [10.056, 6.162, 15.104], [3.147, 6.063, 6.721], [1.85, 7.6, 11.282], [7.966, 6.501, 5.977], [5.566, 8.162, 9.903], [9.582, 8.552, 13.608], [9.192, 6.978, 13.929], [3.481, 0.656, 8.14], [6.297, 4.464, 13.206], [1.668, 5.991, 7.411], [9.168, 9.376, 14.975], [1.436, 3.488, 6.111], [4.679, 7.931, 14.818], [3.388, 2.238, 13.523], [7.749, 8.847, 8.671], [1.834, 1.772, 18.07], [5.016, 1.388, 10.138], [3.475, 6.08, 18.314], [9.06, 3.06, 6.457], [9.16, 4.525, 7.102], [2.323, 1.757, 8.328], [10.139, 4.09, 10.969], [5.205, 5.065, 12.137], [0.919, 6.969, 10.17], [2.502, 4.258, 5.098], [5.231, 5.897, 5.32], [8.808, 7.846, 9.399], [8.709, 4.307, 11.698], [0.892, 1.212, 8.85], [1.892, 6.64, 8.89], [6.417, 7.361, 11.037], [1.999, 4.542, 14.855], [6.396, 6.218, 6.464], [5.211, 1.895, 15.684], [6.425, 4.864, 7.402], [9.197, 1.808, 7.49], [0.688, 8.704, 13.676], [5.918, 7.503, 7.32], [6.14, 3.351, 6.825], [2.119, 2.193, 6.776], [5.834, 2.175, 7.894], [2.912, 2.798, 9.458], [3.899, 4.96, 5.748], [6.059, 8.004, 12.488], [10.445, 3.09, 5.517], [4.702, 3.563, 6.076], [4.262, 6.208, 12.862], [3.2, 1.783, 11.972], [0.217, 5.559, 10.583], [0.658, 3.259, 11.911], [5.975, 5.822, 10.948], [3.928, 2.481, 10.694], [4.512, 3.83, 11.348], [9.155, 0.639, 10.041], [7.493, 2.953, 5.942], [4.875, 2.032, 14.068], [7.992, 7.345, 10.702], [10.31, 8.196, 9.911], [2.896, 3.794, 13.727], [9.209, 6.753, 8.308], [0.376, 6.528, 6.49], [5.028, 0.92, 8.559], [3.588, 9.001, 12.733], [9.854, 1.72, 8.973], [5.696, 10.062, 8.059], [9.309, 6.097, 6.86], [1.32, 4.409, 7.471], [4.578, 7.822, 13.197], [7.198, 10.315, 21.977], [9.862, 8.605, 17.861], [1.944, 2.579, 23.742], [5.448, 3.95, 22.267], [0.511, 7.168, 15.907], [9.607, 0.826, 16.848], [3.7, 6.534, 23.37], [2.011, 8.502, 19.827], [1.948, 3.949, 22.269], [8.796, 10.401, 18.494], [8.947, 9.201, 22.27], [8.961, 1.377, 19.922], [5.451, 5.389, 23.793], [7.383, 2.642, 19.682], [-0.049, 7.743, 19.529], [7.196, 7.789, 21.786], [0.2, 6.536, 23.37], [0.195, 7.788, 21.785], [8.948, 7.83, 23.743], [5.398, 8.866, 20.17], [2.236, 10.282, 18.619], [5.45, 0.139, 23.792], [3.985, 7.056, 16.412], [5.57, 3.399, 16.233], [0.554, 5.1, 14.353], [2.824, 5.685, 15.645], [1.945, 7.829, 23.745], [7.941, 3.039, 14.606], [1.947, 9.2, 22.271], [7.2, 6.535, 23.369], [3.693, 7.788, 21.786], [6.964, 1.102, 18.525], [0.198, 1.286, 23.367], [0.198, 10.313, 21.979], [0.385, 2.022, 19.731], [5.676, 6.369, 19.499], [3.796, 3.516, 18.167], [3.92, 8.611, 17.826], [0.194, 2.537, 21.783], [8.98, 5.438, 16.15], [4.033, 1.108, 16.438], [9.215, 4.948, 18.352], [7.14, 7.816, 19.671], [8.948, 0.139, 23.793], [3.691, 2.537, 21.784], [5.319, 4.725, 18.232], [0.2, 5.065, 21.98], [1.949, 0.138, 23.794], [4.114, 0.526, 19.061], [5.445, 2.58, 23.738], [6.472, 0.851, 15.832], [3.933, 7.577, 19.646], [1.951, 5.387, 23.795], [3.698, 1.286, 23.368], [8.945, 2.58, 23.739], [3.698, 5.064, 21.98], [5.446, 7.83, 23.741], [8.948, 3.951, 22.267], [8.918, 3.93, 20.173], [7.199, 1.287, 23.366], [3.697, 10.313, 21.98], [2.065, 0.996, 20.384], [1.928, 3.637, 20.114], [5.447, 9.201, 22.269], [3.548, 2.295, 19.74], [7.193, 2.54, 21.783], [5.461, 3.454, 20.074], [1.164, 1.474, 16.119], [8.949, 5.389, 23.793], [0.282, 10.51, 19.112], [7.199, 5.066, 21.977], [1.555, 9.999, 16.602], [8.835, 9.017, 20.19], [-0.067, 3.417, 18.173], [5.638, 6.027, 16.651], [0.752, 1.833, 12.991], [6.943, 4.733, 15.334], [7.306, 4.125, 18.148], [10.375, 1.792, 14.594], [0.503, 6.035, 18.673], [1.699, 3.463, 16.034], [8.45, 0.995, 15.02], [7.884, 3.217, 12.811], [5.5, 10.336, 17.606], [0.093, 8.913, 16.2], [8.683, 6.57, 19.458], [2.225, 1.334, 14.209], [7.203, 8.999, 18.077], [1.829, 9.053, 12.33], [8.943, 9.315, 12.297], [8.557, 1.367, 12.546], [1.893, 4.455, 18.025]]}, "run_times": ["melt and quench of 2 cells with the learned potential PET-MAD, 64 runs (164 atoms): 2,583 to 5,877 s each on 4 vCPUs (AMD EPYC, Intel Xeon).", "r²SCAN relaxation in VASP, 128 runs (164 atoms): 961 to 6,635 s each on 16 vCPUs (AMD EPYC, Intel Xeon).", "HSE06 single point in VASP, 4 runs (164 atoms): 1,147 to 1,885 s each on 16 vCPUs (AMD EPYC, Intel Xeon)."]}